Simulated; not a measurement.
{"formula": "MnB2O4", "space_group": "C2/c", "property": "lattice thermal conductivity", "of": {"temperature_K": 300}, "method": {"name": "the phonons' Boltzmann equation with three-phonon, four-phonon and isotope scattering but none by spins, and wave-like tunnelling between branches, on forces from r²SCAN+U", "program": "The DFT code, phono3py 4.13 and FourPhonon 1.3, with our own scripts for the force constants", "known_error": "In our test of r²SCAN near 300 K on 44 crystals that are bonded in three dimensions, it lay typically 13% above single crystals' measured values and 50% above polycrystals', and one in ten was off by a factor of 2. None of those was a metal or a magnet, or held hydrogen."}, "notes": ["The conductivity is a mean over directions, for the perfect lattice as it is at 0 K, whether or not that survives to this temperature.", "The force constants were fitted to the forces in 50 randomly displaced supercells, with Born charges found by perturbation theory with PBEsol+U, on the crystal as relaxed in that, with a U of 3.9 eV on Mn.", "The forces are those of the antiferromagnetic state that was calculated, at 0 K. Heat that the spins carry is left out, and so is their scattering of phonons. That scattering would lower the lattice's part, above all where the spins are disordered. In our test at 300 K, MnF₂, MnO and MnTe, and NiO and Fe₂O₃ with a U, came out at 0.7 to 1.4 times their measured conductivities, but Cr₂O₃ at 3.4 times.", "The strongest bonds set the cubic forces' share, which says little of a loosely held atom.", "The carriers' medians are weighted by the heat that each mode carries, and that of the free path needn't be the product of the other two. These medians follow whichever modes still carry the heat, so more scattering can raise them.", "The carriers' speed along a direction is only its part that way, and the figures that name no direction are of the mean.", "Branches are counted from the lowest at each wavevector.", "The phonons' mesh has 630 wavevectors, and a listed mode's share of the heat is that of all its equivalent wavevectors together. The modes nearest Γ also stand for the longer waves that the mesh misses, so their shares, and those of the lowest frequencies, depend on the mesh.", "Tunnelling between branches is in the conductivity, and is left out of the shares of the heat and of the medians.", "The crystal is taken as perfectly ordered, and any mixing of its elements on one kind of site, as in a solid solution, would usually lower the conductivity, and greatly if their masses differ widely.", "An element's sites are numbered in the order in which the structure lists them.", "The heat capacity and the diffusivity too are the vibrations' alone.", "Wavevectors q are in the reciprocal axes of the conventional cell.", "The remaining notes are on the crystal's structure and ground state.", "In our tests on oxides of divalent Mn or Ni, the gap in r²SCAN with a U was mostly too narrow, by up to 1.8 eV.", "r²SCAN+U can choose the wrong magnetic order, or give one to a crystal that really has none."], "caution": "The crystal's structure or ground state is in some doubt; see the notes after the results.", "structure": {"cell": {"a": 9.625, "b": 5.806, "c": 4.451, "beta": 108.15}, "sites": [["Mn", "4e", 0, 0.1756, 0.25], ["B", "8f", 0.1921, 0.392, 0.886], ["O", "8f", 0.145, 0.422, 0.5471], ["O", "8f", 0.1466, 0.1574, 0.971]], "relaxed_in": "r²SCAN+U (U = 1.7 eV on Mn)", "starting_structure": "a calculated one from the Open Quantum Materials Database"}, "values": {"conductivity_W_per_m_K": 10, "conductivity_by_axis_W_per_m_K": {"a": 7.6, "b": 10, "c": 15}, "principal_conductivities_W_per_m_K": [6.0, 10, 15], "isotopically_pure_conductivity_W_per_m_K": 11, "conductivity_in_100_nm_grains_W_per_m_K": 7.6, "conductivity_by_axis_within_one_100_nm_grain_W_per_m_K": {"a": 5.1, "b": 8.0, "c": 11}, "frequency_below_which_heat_is_carried_in_100_nm_grains_cm-1": {"50%": 165, "90%": 585}, "percent_of_heat_by_the_lowest_three_branches_in_100_nm_grains": 46, "lattice_thermal_diffusivity_mm2_per_s": 3.8, "isochoric_heat_capacity_MJ_per_m3_K": 2.73, "heat_carriers": {"median_free_path_nm": 16, "median_speed_km_per_s": 4.0, "median_lifetime_ps": 4.0, "percent_of_heat_capacity_that_carries_half_the_heat": 1.7}, "heat_carriers_along_the_best_direction": {"median_speed_km_per_s": 3.6, "median_lifetime_ps": 4.0, "percent_of_heat_capacity_that_carries_half_the_heat": 0.95}, "heat_carriers_along_the_worst_direction": {"median_speed_km_per_s": 2.6, "median_lifetime_ps": 6.2, "percent_of_heat_capacity_that_carries_half_the_heat": 0.42}, "frequency_below_which_heat_is_carried_cm-1": {"50%": 110, "90%": 515}, "percent_of_heat_by_frequency_cm-1": {"0 to 100": 45, "100 to 200": 22, "200 to 300": 11, "300 to 400": 7, "400 to 500": 5, "500 to 600": 4, "600 to 700": 3, "over 700": 3}, "percent_of_heat_by_branch": {"1": 14, "2": 24, "3": 21, "4": 2, "5": 3, "6": 2, "7 to 42": 33}, "modes_that_carry_the_most_heat": [{"branch": 3, "at": "q = (0, 0, 1/9)", "equivalent_wavevectors": 2, "frequency_cm-1": 80, "speed_km_per_s": 8.9, "lifetime_ps": 24, "percent_of_heat": 4.1}, {"branch": 2, "at": "q = (0, 1/7, 0)", "equivalent_wavevectors": 2, "frequency_cm-1": 49, "speed_km_per_s": 5.8, "lifetime_ps": 53, "percent_of_heat": 3.9}, {"branch": 2, "at": "q = (1/5, 0, −1/9)", "equivalent_wavevectors": 2, "frequency_cm-1": 50, "speed_km_per_s": 5.4, "lifetime_ps": 49, "percent_of_heat": 3.0}, {"branch": 3, "at": "q = (1/5, 0, 0)", "equivalent_wavevectors": 2, "frequency_cm-1": 58, "speed_km_per_s": 8.0, "lifetime_ps": 25, "percent_of_heat": 2.9}, {"branch": 3, "at": "q = (0, 1/7, 1/9)", "equivalent_wavevectors": 4, "frequency_cm-1": 108, "speed_km_per_s": 8.5, "lifetime_ps": 9.6, "percent_of_heat": 2.4}, {"branch": 3, "at": "q = (1/5, 1/7, −1/9)", "equivalent_wavevectors": 4, "frequency_cm-1": 114, "speed_km_per_s": 8.2, "lifetime_ps": 10, "percent_of_heat": 2.4}, {"branch": 3, "at": "q = (1/5, 0, −1/9)", "equivalent_wavevectors": 2, "frequency_cm-1": 90, "speed_km_per_s": 9.2, "lifetime_ps": 13, "percent_of_heat": 2.2}, {"branch": 1, "at": "q = (1/5, 1/7, 0)", "equivalent_wavevectors": 4, "frequency_cm-1": 47, "speed_km_per_s": 4.2, "lifetime_ps": 32, "percent_of_heat": 1.9}], "heat_capacity_weighted_anharmonic_linewidth_percent_of_frequency": 1.3, "cubic_forces_at_classical_thermal_displacements_percent_of_harmonic": 11, "four_phonon_percent_of_heat_carrying_phonons_scattering": 8, "tunnelling_percent_of_conductivity": 4}, "ground_state": {"method": "r²SCAN+U", "program": "dft", "energy_above_hull_meV_per_atom": 27, "magnetic_order": "antiferromagnetic"}, "notes_on_the_results": {"notes": ["The direction of the lowest principal value lies 7° from the normal to b and c.", "The conductivity would be 10% higher without four-phonon scattering, and 1% lower in the relaxation-time approximation.", "Our own correction for the longest sound waves, which phono3py's mesh samples poorly, gives 13% of the conductivity.", "The grains' walls are taken to scatter every phonon. The conductivity in grains includes 0.47 W/(m K) of tunnelling, which was calculated again with the walls' scattering added to the modes' widths. The values by axis within one grain include tunnelling.", "Tunnelling isn't calculated again for the mean values without four-phonon scattering and with one isotope of each element, but is held at 0.46 W/(m K).", "By the fitted force constants, the lowest optical mode at Γ is 143 cm⁻¹, with 95% of its kinetic energy on Mn; and the lowest mode of the waves that double the cell, at the zone-boundary point q = (1, 0, 0), is 38 cm⁻¹, with 50% of its kinetic energy on O (27% on O2 and 23% on O1), 34% on Mn and 16% on B. Under 40 cm⁻¹ the fit can be off by tens of cm⁻¹, and can hide a weak instability. A mode can be low because its atoms are heavy, so these shares needn't show which atom is held most loosely.", "A separate calculation of its harmonic spectrum, by frozen waves, found no imaginary mode at its own wavevectors.", "The remaining notes are on the crystal's structure and ground state.", "Another structure of this formula, one from the Materials Project in space group P2_1/c, lies 7 meV per atom below the crystal."]}, "run_times": {"this_property": ["Drawing of randomly displaced supercells: 3 s on 4 vCPUs (AMD EPYC).", "r²SCAN+U single point, 54 runs (spin-polarised): from 18 s (84 atoms, 2×2×2 k-mesh) to 97 s (140 atoms, 6 k-points) on 16 vCPUs (Intel Xeon), summing to 39 min.", "PBEsol+U single point (28 atoms, 40 k-points, spin-polarised): 19 s on 4 vCPUs (Intel Xeon).", "PBEsol+U single point (28 atoms, 168 k-points, spin-polarised): 17 s on 16 vCPUs (Intel Xeon).", "PBEsol+U relaxation (28 atoms, 40 k-points, spin-polarised, 5 steps): 9 s on 16 vCPUs (Intel Xeon).", "PBEsol+U single point with band energies, 2 runs (28 atoms, 168 k-points, spin-polarised): 16 s (bands at 20 k-points) and 21 s (bands at 90 k-points) on 16 vCPUs (Intel Xeon).", "PBEsol+U DFPT permittivity and Born charges with their ground state (28 atoms, 40 k-points, further k-points of its own for the field's response, spin-polarised): 29 s on 16 vCPUs (Intel Xeon).", "phono3py and FourPhonon, phonon Boltzmann transport with three-phonon scattering and randomly sampled four-phonon processes, after a fit of force constants to given forces (14 atoms, 630 three-phonon q-points): 6.8 min on 16 vCPUs (AMD EPYC).", "Together these used 13 vCPU-hours."]}}